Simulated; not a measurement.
{"formula": "Mn6O5F7", "space_group": "P1", "property": "relaxed structure and formation energy", "method": {"name": "r²SCAN+U (U = 1.7 eV on Mn)", "program": "dft", "known_error": "On oxides and halides with a U in our tests, it missed measured formation enthalpies by 0.03 eV per atom and volumes by 1% on average. Its competing phases and elements may have used any of our builds. Put on one zero, their energies agreed within 0.13 meV per atom in nine of ten, but about one magnetic run in fifty ended in another state."}, "notes": ["A learned potential took the relaxation's first steps, and DFT finished it. No distortion of lower symmetry was looked for, except any that an order of spins or orbitals brings, so the crystal may be unstable against one.", "The hull is built from a list of measured and predicted phases of these elements, in the same method. Most of those were relaxed by a learned potential and then loosely by DFT, which in a few left the potential's cell as it was.", "The energies of the metals with a U, and of O₂, F₂ and Cl₂, each have a shift that is fitted to measured formation enthalpies.", "In our tests on fluorides of Cr and Co, the method favoured the metal's higher valence by about 0.2 eV per metal atom, which bears on the energy above the hull.", "A label such as Mn1 counts that element's sites, in the structure's order.", "The formation energy is relative to Mn's fitted energy, O₂'s fitted energy and F₂'s fitted energy.", "In our tests on five chlorides and bromides, the gap in r²SCAN with a U was up to 1.5 eV too narrow. We have tested no fluoride, whose gap may be several eV too narrow.", "r²SCAN+U can choose the wrong magnetic order, or give one to a crystal that really has none."], "caution": "Some of these results are doubtful; see the notes after them.", "structure": {"cell": {"a": 4.689, "b": 5.671, "c": 7.699, "alpha": 86.88, "beta": 88.57, "gamma": 85.44}, "sites": [["Mn", "1a", 0, 0, 0], ["Mn", "1a", 0.0078, 0.3682, 0.6785], ["Mn", "1a", 0.4431, 0.5147, 0.9956], ["Mn", "1a", 0.4818, 0.8445, 0.672], ["Mn", "1a", 0.5236, 0.1836, 0.3335], ["Mn", "1a", 0.9776, 0.6975, 0.3316], ["O", "1a", 0.1805, 0.7157, 0.1063], ["O", "1a", 0.1943, 0.0629, 0.7746], ["O", "1a", 0.2794, 0.5538, 0.7754], ["O", "1a", 0.7895, 0.6531, 0.5642], ["O", "1a", 0.8061, 0.9785, 0.2262], ["F", "1a", 0.1967, 0.4054, 0.4208], ["F", "1a", 0.2823, 0.2145, 0.1124], ["F", "1a", 0.304, 0.9021, 0.4458], ["F", "1a", 0.6717, 0.4889, 0.2112], ["F", "1a", 0.6838, 0.8082, 0.8918], ["F", "1a", 0.7161, 0.1697, 0.5736], ["F", "1a", 0.7622, 0.3, 0.9145]], "relaxed_in": "r²SCAN+U (U = 1.7 eV on Mn)", "before_relaxation": {"source": "a calculated one from the Materials Project", "space_group": "P1", "cell": {"a": 4.786, "b": 5.711, "c": 7.871, "alpha": 86.11, "beta": 87.51, "gamma": 86.08}, "sites": [["Mn", "1a", 0, 0, 0], ["Mn", "1a", 0.0124, 0.3658, 0.678], ["Mn", "1a", 0.4522, 0.5209, 0.9972], ["Mn", "1a", 0.4841, 0.8416, 0.6717], ["Mn", "1a", 0.5143, 0.171, 0.3288], ["Mn", "1a", 0.9783, 0.6901, 0.3325], ["O", "1a", 0.1805, 0.715, 0.1067], ["O", "1a", 0.1871, 0.0576, 0.7726], ["O", "1a", 0.2973, 0.5582, 0.775], ["O", "1a", 0.7943, 0.6425, 0.5652], ["O", "1a", 0.8066, 0.9753, 0.2269], ["F", "1a", 0.19, 0.3873, 0.4215], ["F", "1a", 0.2882, 0.2127, 0.1045], ["F", "1a", 0.3011, 0.8877, 0.4355], ["F", "1a", 0.6685, 0.4811, 0.2176], ["F", "1a", 0.6889, 0.8112, 0.9013], ["F", "1a", 0.6897, 0.1437, 0.5747], ["F", "1a", 0.7762, 0.3093, 0.9142]]}}, "values": {"formation_energy_eV_per_atom": -2.432, "energy_above_hull_meV_per_atom": 55, "band_gap_eV": 0.2, "gap_is_direct": false, "least_direct_gap_eV": 0.51, "density_g_per_cm3": 4.42, "volume_Å3_per_atom": 11.32, "magnetic_order": "ferromagnetic", "kind_of_order_is_decided_in_this_method": true, "net_moment_μB_per_formula_unit": 25.0, "dimensions_of_bonding": 3, "is_polar": true, "nearest_neighbours_Å": {"Mn–O": 1.84, "Mn–F": 1.95}, "neighbours": {"Mn1 and Mn6": "3 O at 1.88 to 1.99 Å and 3 F at 1.98 to 2.22 Å [MnO₃F₃ octahedron, uneven bonds, angles 77 to 108°]", "Mn2": "3 O (1 at 1.91, 1 at 1.99 and 1 at 2.01 Å) and 3 F (1 at 2.05 and 2 at 2.16 Å) [MnO₃F₃ octahedron, uneven bonds, angles 75 to 103°]", "Mn3": "2 O at 1.84 and 1.87 Å and 4 F at 1.96 to 2.19 Å [MnO₂F₄ octahedron, uneven bonds, angles 81 to 106°]", "Mn4": "3 O (1 at 1.93, 1 at 1.94 and 1 at 2.08 Å) and 3 F (2 at 1.95 and 1 at 2.30 Å) [MnO₃F₃ octahedron, uneven bonds, angles 81 to 102°]", "Mn5": "1 O at 1.90 Å and 5 F at 2.03 to 2.10 Å [MnOF₅ octahedron, angles 79 to 103°]", "O1 and O5": "3 Mn at 1.84 to 1.96 Å", "O2 and O3": "3 Mn at 1.87 to 2.08 Å", "O4": "3 Mn (1 at 1.93, 1 at 1.99 and 1 at 2.01 Å)", "F1, F2 and F7": "3 Mn at 1.96 to 2.16 Å", "F3, F4 and F5": "3 Mn at 1.95 to 2.22 Å", "F6": "3 Mn (1 at 2.05, 1 at 2.07 and 1 at 2.30 Å)"}, "shortest_distances_of_other_pairs_Å": {"Mn–Mn": 3.0}, "lowest_mixture_of_other_formulas": [{"formula": "MnF2", "space_group": "P4_2/mnm", "share_of_atoms": 0.583, "formation_energy_eV_per_atom": -2.953, "structure_is_from": "the Materials Project"}, {"formula": "MnO2", "space_group": "P4_2/mnm", "share_of_atoms": 0.417, "formation_energy_eV_per_atom": -1.836, "structure_is_from": "the Materials Project"}], "energy_above_that_mixture_meV_per_atom": 55}, "notes_on_the_results": {"notes": ["Through their 3 O and 3 F, Mn1, Mn2, Mn4 and Mn6 each share edges with 2 Mn, and corners with 8 Mn (Mn–O/F–Mn 122 to 139°). Through its 2 O and 4 F, Mn3 shares edges with 2 Mn, and corners with 8 Mn (Mn–O/F–Mn 124 to 139°). Through its 1 O and 5 F, Mn5 shares edges with 2 Mn, and corners with 8 Mn (Mn–O/F–Mn 122 to 137°).", "Another structure of this formula, one from the Materials Project in space group C2, lies 18 meV per atom below the crystal. That structure has a formation energy of −2.450 eV per atom and 11.3 Å³ per atom, and is listed with 18 atoms in its primitive cell. On its own mesh of k-points, that structure's gap is zero in r²SCAN+U (a full calculation may find another magnetic order, and a gap that differs by about 1 eV).", "Occupations of the d shells' natural orbitals, out of 1 for each spin, with U = 1.7 eV on Mn: Mn1, majority 1.00 × 2, 0.99, 0.96, 0.59 and minority 0.19, 0.10, 0.07, 0.05 × 2; Mn2, majority 1.00, 0.99 × 2, 0.98, 0.57 and minority 0.20, 0.10, 0.08, 0.05, 0.04; Mn3, majority 0.99 × 3, 0.98, 0.50 and minority 0.21, 0.12, 0.09, 0.06, 0.05; Mn4, majority 1.00, 0.99 × 2, 0.96, 0.51 and minority 0.21, 0.12, 0.08, 0.07, 0.04. Other sites are left out.", "The electrons with a U may settle in several states, and this is the lowest that a search found in this cell.", "The band gap is indirect, from the zone-boundary point k = (0.5, 0, 0.5) to a point near k = (0.24, 0.26, 0.3). Both edges of the gap belong to the majority spin. The least direct gap within one spin lies at a point near k = (−0.09, 0.19, 0.34). Here k is in the reciprocal axes of the conventional cell."]}, "run_times": {"relaxation_and_ground_state": ["The learned potential PET-OMat, first guess at the structure, which DFT may not use (18 atoms): 10 s on 4 vCPUs (AMD EPYC).", "r²SCAN+U single point, 59 runs (spin-polarised): from 12 s (18 atoms, 72 k-points, light settings) to 2.9 min (18 atoms, 192 k-points) on 16 vCPUs, summing to 38 min.", "r²SCAN+U single point, 2 runs (18 atoms, 24 k-points, spin-polarised, light settings): 21 to 23 s each on 4 vCPUs (Intel Xeon).", "r²SCAN+U search for the lowest filling of the orbitals, 2 runs (18 atoms, 12 k-points, spin-polarised, light settings): 25 to 58 s each on 4 vCPUs (Intel Xeon).", "r²SCAN+U relaxation, 6 runs (spin-polarised): from 86 s (18 atoms, 90 k-points, 8 steps) to 3.4 min (18 atoms, 192 k-points, 8 steps) on 16 vCPUs (Intel Xeon), summing to 15 min.", "r²SCAN+U single point with band energies, 3 runs (18 atoms, 192 k-points, spin-polarised): from 54 s (bands at 45 k-points) to 92 s (bands at 331 k-points) on 16 vCPUs (Intel Xeon), summing to 3.6 min.", "Together these used 15 vCPU-hours."]}}